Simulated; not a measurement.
{"formula": "AlSnF5", "space_group": "Immm", "property": "refractive index and optical absorption", "method": {"name": "r²SCAN by independent particles, moved to HSE06's gap, without excitons, local fields, phonons or spin–orbit coupling", "program": "dft", "known_error": "In our tests on 54 crystals with direct gaps over 1.2 eV, it missed the refractive index measured below the gap by 3% on average, while Abbe numbers were about a quarter too high, and absorption near the edge was often only half the measured."}, "notes": ["The onsets rest on HSE06's gap, which is too narrow in such halides, and leave out excitons, which lower a real edge and so take back part of that error. In our tests on five, that gap lay from 1.5 eV under the measured edge of absorption to 0.3 above it.", "Coordinates of k are in the reciprocal axes of the conventional cell.", "The remaining notes are on the crystal's structure and ground state.", "The gap of a halide in r²SCAN is typically 25 to 35% too narrow, by our tests."], "values": {"refractive_index_at_long_wavelengths": 1.6, "electronic_permittivity": 2.55, "refractive_index_at_589_nm": 1.63, "refractive_index_at_589_nm_by_polarisation": {"along a": 1.66, "along b": 1.62, "along c": 1.6}, "birefringence_at_long_wavelengths": 0.05, "birefringence_at_589_nm": 0.063, "abbe_number": 29, "onset_of_direct_absorption_at_1_per_μm_eV": 5.38, "onset_above_band_gap_eV": 0.42, "onset_of_direct_absorption_at_10_per_μm_eV": 5.38, "direct_absorption_at_589_nm_per_μm": 0, "efficiency_of_an_ideal_solar_cell_0.5_μm_thick_by_direct_absorption_percent": 0.0}, "structure": {"cell": {"a": 3.73, "b": 6.815, "c": 8.168}, "sites": [["Al", "2a", 0, 0, 0], ["Sn", "2c", 0.5, 0.5, 0], ["F", "2b", 0, 0.5, 0.5], ["F", "4g", 0, 0.2676, 0], ["F", "4i", 0, 0, 0.2168]], "relaxed_in": "r²SCAN", "starting_structure": "a calculated one from the Materials Project"}, "ground_state": {"method": "r²SCAN", "program": "dft", "energy_above_hull_meV_per_atom": 97, "magnetic_order": "none"}, "notes_on_the_results": {"notes": ["Every transition is moved up by 0.79 eV, which makes the least direct gap 5.38 eV, as in HSE06. The band gap in HSE06 is 4.95 eV, and without phonons nothing is absorbed between the two.", "The transition across r²SCAN's least direct gap, at the zone-boundary point k = (0.5, 0, 0.5), is allowed: its Kane energy 2|p|²/m is 2.48 eV, as a mean over polarisations (6.8 along a, 0.00 along b and 0.66 along c).", "The polarisations' onsets lie close together: their spread, from where one reaches 1 per μm to where all do, is 0.05 eV.", "Up to 12 eV, the mean ε₂, smoothed by 0.1 eV, has peaks of 2.7 at 5.5 eV, 3.8 at 7.4 eV, 1.6 at 9.1 eV and 1.3 at 11.2 eV."]}, "run_times": {"this_property": ["HSE06 single point with band energies (7 atoms, 45 k-points, bands at 4 k-points): 11 s on 16 vCPUs (AMD EPYC).", "r²SCAN single point with independent-particle optics (7 atoms, 160 k-points, 80-point k-mesh for the optics, 49 bands, k·p interpolation between the k-points): 24 s on 4 vCPUs (AMD EPYC).", "r²SCAN single point with independent-particle optics (7 atoms, 160 k-points, 1 k-point for the optics, 15 empty bands): 7 s on 4 vCPUs (AMD EPYC).", "Together these used 5.0 vCPU-minutes."]}}